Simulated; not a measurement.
{"formula": "AgGaSe2", "space_group": "I-42d", "property": "an insulator's optical gap, which is its quasiparticle gap less the exciton's binding", "method": {"name": "G₀W₀ with the Wannier–Mott model, starting from the crystal as relaxed in r²SCAN", "program": "dft", "as_run": ["Optical gap by G₀W₀, with the Wannier–Mott model in place of the Bethe–Salpeter equation, in the DFT code, from r²SCAN's states on its structure from r²SCAN. Spin–orbit coupling, phonons and the ions' screening are left out."], "by_quantity": ["optical gap: G₀W₀ and the Wannier–Mott model, for the lowest exciton, which may be dark or indirect; with the binding by the Wannier–Mott model"], "in_general": "The lowest singlet exciton's binding energy is taken off G₀W₀'s gap from r²SCAN. Spin–orbit coupling, phonons and the ions' screening are left out. The result missed 45 measured optical gaps above 3 eV by 0.4 eV on average, against HSE06's 0.8. It averaged 0.3 eV too low above 5 eV. Those tests extrapolated the basis, where this calculation takes the DFT code's correction for it, and their errors needn't hold where compact d or f levels form a band edge. The DFT code calculates the quasiparticle levels and solves the equation. Our own scripts extrapolate both in k-points, apply the DFT code's correction for the incomplete basis, subtract the binding from the gap, and use the Wannier–Mott formula for an exciton that is too wide.", "caveats": ["No parameter was fitted to measurement, but r²SCAN is G₀W₀'s usual start here because it came nearest to measured gaps in tests, which may have included this crystal."]}, "notes": ["Optical gap by G₀W₀, with the Wannier–Mott model in place of the Bethe–Salpeter equation, in the DFT code, from r²SCAN's states on its structure from r²SCAN. Spin–orbit coupling, phonons and the ions' screening are left out."], "caution": "Some of these results are doubtful; see the notes after them.", "values": {"optical_gap_by_G₀W₀_and_the_Wannier–Mott_model_in_eV": "1.64 (with the binding by the Wannier–Mott model)", "energy_of_the_lowest_direct_exciton_by_G₀W₀_and_the_Wannier–Mott_model_in_eV": 1.64, "excess_of_the_least_direct_gap_over_the_band_gap_by_G₀W₀_before_the_exciton_in_eV": 0, "binding_energy_of_the_exciton_that_the_optical_gap_counts_in_eV": "0.02 (by the Wannier–Mott model)", "band_gap_by_G₀W₀_before_the_exciton_in_eV": 1.66, "is_found_to_have_a_dark_or_weak_lowest_exciton_with_no_bright_line_within_0.4_eV_(counted_as_no_if_its_brightness_isn't_calculated)": false}, "structure": {"cell": {"a": 6.016, "c": 10.995}, "sites": [["Ag", "4a", 0, 0, 0], ["Ga", "4b", 0, 0, 0.5], ["Se", "8d", 0.2823, 0.25, 0.125]], "relaxed_in": "r²SCAN", "starting_structure": "a measured one from the Crystallography Open Database"}, "notes_on_the_results": {"notes": ["Band gap by G₀W₀: 1.66 eV, direct, at Γ.", "The bands' curvature at r²SCAN's least direct gap suggests an exciton with a radius of 59 Å, too wide for the equation's k-meshes, so the equation wasn't tried. The Wannier–Mott model stands in, with r²SCAN's masses and an electronic permittivity of 7.80 by perturbation theory. It gives a binding energy of 0.02 eV. The exciton's brightness isn't calculated.", "Optical gap: 1.64 eV, with a numerical error of about 0.26 eV. That error's share from the basis isn't measured for this crystal, but is taken as 40% of G₀W₀'s correction for it, and at least 0.25 eV.", "The compact d levels of Ag converge very slowly with the basis in GW, so where they form a band edge, the gap rests on the DFT code's correction for that basis, and may be off by a few tenths of an eV."], "on_the_method": {"caveats": ["The bands' curvature at r²SCAN's least direct gap suggests an exciton with a radius of 59 Å, too wide for the equation's k-meshes, so the equation wasn't tried. The Wannier–Mott model stands in, with r²SCAN's masses and an electronic permittivity of 7.80 by perturbation theory. It gives a binding energy of 0.02 eV.", "The compact d levels of Ag converge very slowly with the basis in GW, so where they form a band edge, the gap rests on the DFT code's correction for that basis, and may be off by a few tenths of an eV."], "uncertainty_of_the_calculation": {"optical gap": "0.26 eV"}}}, "run_times": {"this_calculation": ["G₀W₀@r²SCAN quasiparticle energies with their ground state (8 atoms, 32 k-points, 516 bands, 100 eV screening cutoff): 5.0 min on 4 vCPUs (Intel Xeon).", "G₀W₀@r²SCAN quasiparticle energies with their ground state (8 atoms, 4×4×4 k-mesh, 516 bands, 100 eV screening cutoff): 12 min on 16 vCPUs (Intel Xeon).", "G₀W₀@r²SCAN quasiparticle energies without the basis correction, with their ground state (8 atoms, 4×4×4 k-mesh, 516 bands, 100 eV screening cutoff): 4.9 min on 4 vCPUs (Intel Xeon).", "G₀W₀@r²SCAN quasiparticle energies with the basis correction, with their ground state (8 atoms, 4×4×4 k-mesh, 332 bands, 100 eV screening cutoff): 4.4 min on 4 vCPUs (Intel Xeon).", "r²SCAN single point with band energies, 2 runs (8 atoms): 19 s (5×5×5 k-mesh, bands at 10 k-points) and 25 s (200 k-points, bands at 53 k-points) on 4 vCPUs (Intel Xeon).", "r²SCAN DFPT permittivity and Born charges with their ground state (8 atoms, 245 k-points, 672-point k-mesh for the field's response in a reduced basis): 5.9 min on 16 vCPUs (Intel Xeon).", "Together these used 5.7 vCPU-hours."]}}